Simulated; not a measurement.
{"formula": "LaNiO2(O2)", "space_group": "P-1", "property": "a calculation that gave no result", "of": {"calculation": "magnetocrystalline anisotropy", "settings": {"functional": "r2SCAN", "self-consistent": false}}, "method": {"name": "magnetocrystalline anisotropy, for the crystal as relaxed in r²SCAN+U (U = 2.4 eV on Ni)", "program": "dft"}, "notes": ["The remaining notes are on the crystal's structure and ground state.", "In our tests on oxides, the gap in r²SCAN with a U missed measured ones by 0.5 eV on average, and was about as often too wide as too narrow.", "r²SCAN+U can choose the wrong magnetic order, or give one to a crystal that really has none."], "structure": {"cell": {"a": 3.977, "b": 4.021, "c": 5.732, "alpha": 72.42, "beta": 74.47, "gamma": 63.64}, "sites": [["La", "1a", 0, 0, 0], ["Ni", "1h", 0.5, 0.5, 0.5], ["O", "2i", 0.0032, 0.1676, 0.5211], ["O", "2i", 0.382, 0.3886, 0.8322]], "relaxed_in": "r²SCAN+U (U = 2.4 eV on Ni)", "starting_structure": "a calculated one from the Alexandria database"}, "ground_state": {"method": "r²SCAN+U", "program": "dft", "energy_above_hull_meV_per_atom": 169, "magnetic_order": "antiferromagnetic"}, "notes_on_the_results": {"notes": ["The anisotropy is not settled, since second variation couldn't be solved, and self-consistent runs alone aren't made for an order of so low a symmetry. The finest k-mesh has 112 points, with a smearing of 0.05 eV."]}, "run_times": {"this_calculation": ["r²SCAN single point with force-theorem magnetic anisotropy, stopped by an error (12 atoms, 72 k-points, spin-polarised): 19 s on 16 vCPUs (AMD EPYC).", "r²SCAN single point (12 atoms, 72 k-points, spin-polarised): 30 s on 4 vCPUs (AMD EPYC).", "r²SCAN single point (12 atoms, 112 k-points, spin-polarised): 14 s on 16 vCPUs (AMD EPYC).", "pymatgen, Ewald sums of magnetic dipoles: 1 s on 4 vCPUs (AMD EPYC).", "Together these used 11 vCPU-minutes."]}}